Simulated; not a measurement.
{"property": "how strain changes a point defect's energies", "host": "rock-salt TaC", "formula": "TaC", "defect": "Sc on a site of Ta", "symbol": "Sc_Ta", "method": "Plane-wave PAW DFT, in a supercell of 128 sites with 6×6×6 k-points, Methfessel–Paxton smearing of 0.2 eV and the defect's own symmetry, at 0 K and without vibrations, dispersion or spin–orbit coupling. It started on that site and was rattled and relaxed, and no other site was searched. PBEsol relaxed the atoms to 0.005 eV/Å without strain, and to 0.01 at each strain of the series. r²SCAN and RPBE each moved the atoms again, without strain. Each method has its own lattice and elastic constants, and its cutoff's middle is 390 eV in PBEsol, 450 eV in r²SCAN and 390 eV in RPBE. Each relaxed cell was searched for lower electronic states of that symmetry. A strained one starts from the unstrained structure and magnetic order, so another form may come lower under strain. Dipoles come from the stress less the perfect supercell's, averaged over the defect's own symmetry.", "known_error": "On about 4×4×4 k-points the main method (PBEsol, or RPBE in Fe, Co and Ni) missed 63 measured volumes of solutes and vacancies in elemental metals by just over 25% of their mean size on average, with every clear sign right, which narrowly fails a mark that was set beforehand. It was worst in iron and for both vacancies that were checked, whose contractions came out about twice the measured ones. No compound was checked. The series' departures from straight lines depend on the k-mesh, and are unsure.", "definitions": "Strain and stress are positive in tension. The conventional cell's a lies along x and its b in the plane of x and y, and tensors are listed as xx, yy, zz, yz, xz and xy. The elastic dipole is minus the formation energy's slope in the strain, with the atoms' chemical potentials fixed. The relaxation volume is that energy's slope in the pressure, where 1 Å³ is 6.24 meV/GPa. It's the crystal's change of volume at a fixed number of sites. An atom's listed neighbours are only its nearest, and may leave out bonds that are over about a tenth longer. Under biaxial strain the crystal is a film on the named plane with a free face, and under uniaxial stress a bar along the named direction with free sides, both by linear elasticity.", "notes": [], "host_crystal": {"space_group": "Fm-3m", "a_b_c_Å": {"PBEsol": [4.439, 4.439, 4.439], "r²SCAN": [4.462, 4.462, 4.462], "RPBE": [4.495, 4.495, 4.495]}, "volume_per_atom_Å3": {"PBEsol": 10.93, "r²SCAN": 11.1, "RPBE": 11.36}, "bulk_modulus_GPa": {"PBEsol": 341, "r²SCAN": 336, "RPBE": 310}, "elastic_constants_in_PBEsol_GPa": {"C11": 774, "C12": 125, "C44": 185}}, "structure_in_PBEsol": {"point_group_within_0.04_Å": "m-3m", "in_words": "One Sc has 6 C at 2.25 Å, and lies on a site of Ta, which in the perfect crystal has 6 neighbours at a mean 2.22 Å.", "nearest_atoms_Å": ["Sc 0.00 0.00 0.00", "C 2.25 0.00 0.00", "C 0.00 0.00 -2.25", "C 0.00 0.00 2.25", "C 0.00 -2.25 0.00", "C 0.00 2.25 0.00", "C -2.25 0.00 0.00"]}, "Bader_charges_and_volumes_in_PBEsol": "Sc +1.59 e and 8.4 Å³; the perfect host's C -1.86 e and 10.9 Å³; the perfect host's Ta +1.86 e and 10.9 Å³", "elastic_dipole_eV": {"PBEsol": [2.3, 2.3, 2.3, 0.0, 0.0, 0.0], "r²SCAN": [2.9, 2.9, 2.9, 0.0, 0.0, 0.0], "RPBE": [2.6, 2.6, 2.6, 0.0, 0.0, 0.0]}, "relaxation_volume_Å3": {"PBEsol": 1.1, "r²SCAN": 1.4, "RPBE": 1.4}, "slopes_of_the_formation_energy": {"meV_per_%_of_biaxial_strain": {"(0 0 1)": {"PBEsol": -39, "r²SCAN": -47, "RPBE": -43}}, "meV_per_%_of_strain_under_uniaxial_stress": {"[1 0 0]": {"PBEsol": -17, "r²SCAN": -20, "RPBE": -18}}}, "agreement_of_the_methods": "Each of the defect's volumes and slopes has 3 methods. Of the 3 that aren't close to zero, they agree on every sign, and their range is a median 17% of the largest size.", "series_in_PBEsol": {"hydrostatic_pressure": {"volume_change_%": [-1.5, 0.0, 1.5], "pressure_GPa": [5.29, 0.0, -4.95], "defect": {"change_in_formation_energy_meV": [33, 0, -37], "mean_distance_from_Sc_to_its_6_nearest_C_Å": [2.232, 2.245, 2.258]}}, "biaxial_strain_on_(0 0 1)": {"strain_%": [-2.0, -1.0, 0.0, 1.0, 2.0], "stress_GPa": [-19.39, -9.12, 0.0, 8.07, 15.18], "volume_change_per_unit_strain": 1.68, "defect": {"change_in_formation_energy_meV": [51, 32, 0, -44, -94], "mean_distance_from_Sc_to_its_6_nearest_C_Å": [2.215, 2.23, 2.245, 2.26, 2.275]}}, "uniaxial_stress_along_[1 0 0]": {"strain_%": [-1.0, 0.0, 1.0], "stress_GPa": [-7.78, 0.0, 7.0], "volume_change_per_unit_strain": 0.72, "defect": {"change_in_formation_energy_meV": [14, 0, -21], "mean_distance_from_Sc_to_its_6_nearest_C_Å": [2.238, 2.245, 2.251]}}}, "run_times": ["PBEsol relaxation, in the DFT code (128 atoms): 178 s on 32 vCPUs (Intel Xeon).", "PBEsol relaxation and search for lower states of the perfect supercell, in the DFT code (128 atoms): 142 s on 32 vCPUs (Intel Xeon).", "PBEsol relaxation and search for lower states, in the DFT code (128 atoms): 399 s on 32 vCPUs (AMD EPYC).", "PBEsol relaxations and searches for lower states under strain of the perfect supercell, in the DFT code, 3 runs (128 atoms): 517 to 1,836 s each on 32 vCPUs (AMD EPYC, Intel Xeon).", "PBEsol relaxations and searches for lower states under strain, in the DFT code, 3 runs (128 atoms): 1,383 to 2,726 s each on 32 vCPUs (AMD EPYC, Intel Xeon).", "r²SCAN relaxation and search for lower states of the perfect supercell, in the DFT code (128 atoms): 193 s on 32 vCPUs (AMD EPYC).", "r²SCAN relaxation and search for lower states, in the DFT code (128 atoms): 1,059 s on 32 vCPUs (Intel Xeon).", "RPBE relaxation and search for lower states of the perfect supercell, in the DFT code (128 atoms): 167 s on 32 vCPUs (Intel Xeon).", "RPBE relaxation and search for lower states, in the DFT code (128 atoms): 520 s on 32 vCPUs (AMD EPYC)."]}